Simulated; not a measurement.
{"material": "amorphous SiO₂/largely crystalline HfO₂ with an oxide layer of 75% Ge and 25% Zr", "family": "dipole layers between amorphous silica and largely crystalline hafnia", "design": {"dopant": "Zr", "codopant": "Ge", "share": 75}, "added_cations_1e14_per_cm2": {"Ge": 5.44, "Zr": 1.81}, "method": "Learned potentials made this structure. NEP89 quenched the two films, and PET-MAD relaxed them, and then, with every mass set to 25 u, melted the middle of the stack at 5000 K, held it at 3200 K for 4.5 ps, cooled it to 1400 K in 9 ps and then to 100 K, and relaxed it. r²SCAN at 500 eV (PAW, Γ point, dipole correction) then relaxed it for up to 12 steps, towards 0.12 eV/Å. Atoms tagged 0 stayed where the potentials put them, and those tagged 2 moved as one body. The undoped stacks' and crystalline oxides' values were calculated beforehand in the DFT code, with the same PAW files. A threshold shift is the vacuum step of a blank, which is the same stack with a layer of HfO₂, less this stack's.", "check_against_measurements": "This method missed its check: for six elements, differences between mean shifts were 0.32 V off, where 0.25 was allowed and predicting no change gives 0.44. That supports a large change's direction, and not its size. The other quantities are unchecked. No measured shift was compared for Ge. No measured shift was compared for Zr.", "limits": "There is no silicon channel, gate metal or fixed charge, and the layer was put at the interface by hand. The potentials have no explicit long-range electrostatics. PET-MAD's energies favour large dipoles more than r²SCAN's do, so it probably exaggerates differences between layers. The slab's free faces can set its gap. The melt's height is fixed by an assumed volume for each oxide, which the added thickness mostly repeats.", "note": "This is one small glass. Its step scatters from glass to glass by 0.6 to 1.2 V, depending on the layer, so only the mean of many is a prediction. A state's shares are as the DFT code divides it among the atoms, and another division would give other shares.", "zero_of_the_shifts": "The blank only adds HfO₂ to HfO₂, which should shift nothing, yet its vacuum step lies 0.26 ± 0.05 V from that of the stack with no layer, for an unknown cause. So the zero of these shifts is unsure by about that much, and those from the blank were mostly more negative than the measured ones. This layer's mean shift is negative from the blank and positive from the stack with no layer, so the calculation doesn't show which way it moves a threshold.", "threshold_shift_of_all_cells_V": {"mean": -0.076, "standard_error": 0.07, "cells": 124, "mean_from_the_stack_with_no_layer": 0.179}, "r2SCAN": {"vacuum_step_hafnia_less_silica_eV": -1.932, "slab_gap_eV": 4.197, "highest_filled_state_shares": {"Si": 0.02, "O": 0.96, "Hf": 0.02, "Ge": 0.0, "Zr": 0.0}, "lowest_empty_state_shares": {"Si": 0.01, "O": 0.54, "Hf": 0.23, "Ge": 0.2, "Zr": 0.02}, "threshold_shift_V": 0.392, "largest_force_left_eV_per_angstrom": 0.096, "dopants": {"Ge": {"effective_coordination_number": 4.09, "oxygen_bond_angstrom": 1.772, "share_of_its_oxygens_on_Si": 0.21, "share_of_its_oxygens_on_Hf": 0.42}, "Zr": {"effective_coordination_number": 6.31, "oxygen_bond_angstrom": 2.159, "share_of_its_oxygens_on_Si": 0.08, "share_of_its_oxygens_on_Hf": 0.54}}, "Si_O_Si_bridges": 44, "oxygens_on_one_Si": 8, "O_O_bonds": 0}, "structure_from_the_learned_potentials": {"cell_angstrom": [10.5, 10.5, 30.0], "elements": "Si O Si O O O O Si Si Si O Si Si O O O O O Si O O O Si Si O O Si O O Si Si O Si O O O O O Si O O Si O O O O O Si Si O O O O Si Si O O O O O O Si Si O O O O Si O Si O O O Hf Hf O Hf Hf O Hf Hf O O O O O O O O O Hf Hf Hf O O O O O O O Hf Hf Hf Hf O O O O Hf O O O Hf O O Hf O O O O O Hf O O O O O Hf O O O O Hf O Hf Hf Hf Hf O O O O O Hf O Ge O O Ge Ge Ge Zr O O O O Zr O O O O O O O O Ge Ge O", "tags": "111110010000110110011101010101100001001110000101001011000001110010111011222111211211211111222111121211121212111112122212112122121112111112111221111111111111111111111111", "positions_angstrom": [[6.368, 7.014, 9.9], [9.705, 7.743, 10.991], [1.963, 4.606, 11.001], [0.644, 1.57, 12.724], [7.279, 0.484, 10.157], [4.228, 0.771, 6.332], [3.615, 0.023, 8.686], [10.076, 6.276, 10.444], [8.544, 1.323, 6.448], [1.654, 8.799, 6.952], [7.317, 7.693, 6.429], [6.32, 3.353, 6.484], [7.47, 4.814, 11.501], [7.017, 3.446, 10.693], [10.498, 6.438, 8.873], [5.734, 6.371, 14.427], [8.886, 5.238, 10.825], [3.289, 8.769, 6.783], [4.272, 9.977, 7.301], [6.769, 8.468, 10.428], [8.349, 9.606, 12.171], [8.885, 4.53, 18.514], [1.027, 1.058, 6.163], [5.837, 3.029, 9.591], [3.034, 5.487, 8.349], [4.899, 1.925, 10.384], [7.544, 6.204, 7.072], [6.45, 6.023, 11.171], [8.376, 9.32, 8.312], [4.634, 1.115, 11.794], [6.742, 5.094, 14.613], [3.107, 3.1, 7.458], [0.102, 6.146, 7.293], [7.594, 2.522, 5.899], [7.888, 10.376, 6.032], [7.502, 4.768, 13.157], [9.104, 5.886, 6.765], [1.35, 9.315, 8.494], [1.551, 0.53, 11.857], [9.772, 10.334, 10.171], [0.813, 5.698, 11.28], [2.081, 4.222, 7.993], [1.308, 1.248, 7.769], [0.946, 4.78, 6.986], [2.177, 1.953, 5.385], [2.15, 3.711, 12.335], [8.712, 1.345, 8.092], [6.982, 9.826, 11.277], [7.343, 9.203, 7.032], [6.665, 4.953, 6.491], [3.766, 3.645, 17.124], [1.139, 9.95, 5.905], [3.157, 0.521, 12.114], [4.079, 5.639, 9.529], [8.544, 0.18, 9.216], [5.803, 9.532, 7.424], [6.145, 2.661, 7.962], [0.892, 7.412, 6.644], [7.179, 6.339, 8.65], [7.392, 1.244, 13.866], [1.611, 3.847, 9.561], [9.791, 9.284, 11.418], [2.012, 0.276, 8.88], [4.918, 3.121, 5.647], [3.335, 5.456, 10.932], [10.025, 1.533, 5.803], [1.603, 0.896, 10.279], [4.597, 7.167, 15.283], [5.091, 4.42, 9.352], [3.613, 2.255, 6.158], [4.82, 7.066, 9.43], [5.161, 8.611, 15.85], [2.102, 9.623, 22.766], [9.108, 7.952, 23.896], [0.369, 5.515, 22.288], [9.267, 1.766, 19.654], [9.117, 2.635, 21.698], [5.368, 2.405, 17.594], [9.117, 4.525, 22.794], [3.885, 5.476, 18.235], [5.668, 7.77, 20.18], [7.358, 6.706, 24.024], [1.014, 8.97, 16.352], [9.131, 9.781, 18.843], [5.606, 1.559, 23.471], [0.52, 1.008, 17.535], [7.782, 9.942, 16.208], [7.48, 7.785, 17.307], [9.923, 10.436, 15.026], [8.954, 2.319, 15.837], [3.849, 0.224, 23.303], [7.35, 0.223, 23.315], [5.605, 7.96, 23.89], [2.041, 1.755, 19.69], [3.878, 3.589, 21.257], [3.687, 1.213, 17.782], [2.115, 10.216, 14.552], [3.86, 9.146, 24.606], [10.425, 4.64, 14.148], [9.108, 1.555, 23.487], [0.386, 0.19, 19.566], [2.132, 2.68, 17.758], [3.757, 0.322, 19.563], [3.868, 5.518, 22.287], [0.332, 8.846, 20.568], [2.107, 1.559, 23.469], [7.416, 6.348, 20.258], [2.097, 7.053, 22.09], [9.23, 2.704, 17.776], [3.79, 1.061, 21.485], [5.514, 1.67, 19.69], [7.306, 8.994, 20.431], [2.111, 2.643, 21.676], [5.619, 4.532, 22.784], [5.904, 3.739, 14.952], [0.347, 0.221, 23.314], [5.599, 7.052, 22.084], [3.858, 6.704, 24.027], [3.879, 6.254, 20.355], [0.354, 9.141, 24.615], [0.431, 3.723, 17.314], [7.447, 0.449, 19.49], [7.348, 9.144, 24.615], [1.659, 2.08, 15.53], [2.118, 4.529, 22.785], [0.359, 6.701, 24.033], [7.364, 3.599, 21.248], [7.373, 5.516, 22.286], [0.348, 6.196, 20.353], [7.413, 1.076, 21.45], [9.513, 7.13, 18.393], [5.607, 9.624, 22.754], [1.097, 3.086, 13.843], [0.345, 1.006, 21.48], [0.486, 5.531, 18.358], [9.071, 7.912, 20.192], [5.61, 2.632, 21.662], [2.104, 7.955, 23.895], [5.852, 9.88, 18.427], [5.471, 6.893, 18.437], [0.35, 3.578, 21.275], [9.111, 7.048, 22.088], [9.102, 9.619, 22.769], [2.171, 7.847, 20.134], [0.911, 7.351, 13.864], [10.341, 6.261, 14.738], [5.639, 10.334, 11.988], [0.257, 6.379, 16.447], [6.368, 9.092, 16.944], [1.902, 8.485, 14.75], [8.403, 0.804, 15.213], [7.284, 5.737, 18.009], [0.74, 9.613, 12.083], [5.826, 4.355, 18.305], [7.564, 5.299, 16.012], [7.365, 1.799, 17.925], [9.439, 8.272, 16.641], [3.409, 7.725, 14.339], [3.959, 6.228, 16.403], [4.896, 2.164, 13.002], [2.097, 9.71, 19.098], [4.025, 8.921, 20.378], [5.542, 1.325, 15.89], [2.139, 6.856, 18.434], [8.992, 7.396, 14.926], [0.99, 0.367, 15.819], [5.913, 2.088, 14.39], [2.187, 4.386, 18.917]]}, "structure_after_r2SCAN": {"cell_angstrom": [10.5, 10.5, 30.0], "elements": "Si O Si O O O O Si Si Si O Si Si O O O O O Si O O O Si Si O O Si O O Si Si O Si O O O O O Si O O Si O O O O O Si Si O O O O Si Si O O O O O O Si Si O O O O Si O Si O O O Hf Hf O Hf Hf O Hf Hf O O O O O O O O O Hf Hf Hf O O O O O O O Hf Hf Hf Hf O O O O Hf O O O Hf O O Hf O O O O O Hf O O O O O Hf O O O O Hf O Hf Hf Hf Hf O O O O O Hf O Ge O O Ge Ge Ge Zr O O O O Zr O O O O O O O O Ge Ge O", "tags": "111110010000110110011101010101100001001110000101001011000001110010111011222111211211211111222111121211121212111112122212112122121112111112111221111111111111111111111111", "positions_angstrom": [[6.386, 6.954, 9.937], [9.738, 7.679, 11.004], [1.947, 4.508, 11.021], [0.682, 1.405, 12.796], [7.302, 0.438, 10.188], [4.228, 0.771, 6.332], [3.615, 0.023, 8.686], [10.131, 6.234, 10.423], [8.544, 1.323, 6.448], [1.654, 8.799, 6.952], [7.317, 7.693, 6.429], [6.32, 3.353, 6.484], [7.596, 4.685, 11.342], [7.108, 3.355, 10.537], [10.498, 6.438, 8.873], [6.159, 6.071, 14.187], [8.972, 5.14, 10.653], [3.289, 8.769, 6.783], [4.272, 9.977, 7.301], [6.782, 8.41, 10.464], [8.428, 9.525, 12.162], [9.538, 4.39, 18.069], [1.027, 1.058, 6.163], [5.847, 3.006, 9.545], [3.034, 5.487, 8.349], [4.949, 1.878, 10.318], [7.544, 6.204, 7.072], [6.577, 5.928, 11.174], [8.376, 9.32, 8.312], [4.742, 1.108, 11.74], [7.193, 4.845, 14.43], [3.107, 3.1, 7.458], [0.102, 6.146, 7.293], [7.594, 2.522, 5.899], [7.888, 10.376, 6.032], [7.753, 4.432, 12.951], [9.104, 5.886, 6.765], [1.35, 9.315, 8.494], [1.629, 0.491, 11.837], [9.789, 10.302, 10.142], [0.851, 5.663, 11.275], [2.081, 4.222, 7.993], [1.308, 1.248, 7.769], [0.946, 4.78, 6.986], [2.177, 1.953, 5.385], [2.053, 3.565, 12.324], [8.712, 1.345, 8.092], [7.043, 9.761, 11.296], [7.343, 9.203, 7.032], [6.665, 4.953, 6.491], [4.374, 3.534, 16.731], [1.139, 9.95, 5.905], [3.245, 0.621, 12.024], [4.063, 5.592, 9.561], [8.544, 0.18, 9.216], [5.803, 9.532, 7.424], [6.145, 2.661, 7.962], [0.892, 7.412, 6.644], [7.179, 6.339, 8.65], [7.928, 1.266, 13.518], [1.607, 3.815, 9.545], [9.861, 9.234, 11.366], [2.012, 0.276, 8.88], [4.918, 3.121, 5.647], [3.344, 5.321, 10.965], [10.025, 1.533, 5.803], [1.598, 0.908, 10.272], [5.059, 6.991, 14.937], [5.105, 4.402, 9.362], [3.613, 2.255, 6.158], [4.819, 7.012, 9.539], [5.67, 8.43, 15.449], [2.731, 9.475, 22.308], [9.737, 7.804, 23.438], [0.998, 5.367, 21.83], [9.862, 1.671, 19.19], [9.749, 2.496, 21.25], [5.996, 2.321, 17.102], [9.746, 4.377, 22.335], [4.478, 5.327, 17.853], [6.276, 7.646, 19.738], [7.987, 6.558, 23.566], [1.656, 8.835, 16.057], [9.754, 9.677, 18.362], [6.235, 1.411, 23.012], [1.088, 0.924, 17.174], [8.268, 9.875, 15.767], [8.022, 7.758, 16.946], [10.453, 10.17, 14.896], [9.8, 2.193, 15.251], [4.478, 0.076, 22.845], [7.979, 0.075, 22.856], [6.234, 7.812, 23.431], [2.653, 1.641, 19.262], [4.511, 3.447, 20.791], [4.297, 1.131, 17.363], [2.603, 10.004, 14.136], [4.489, 8.998, 24.148], [10.508, 4.629, 13.898], [9.737, 1.407, 23.028], [1.014, 0.083, 19.134], [2.738, 2.561, 17.325], [4.416, 0.18, 19.094], [4.497, 5.37, 21.828], [0.941, 8.735, 20.119], [2.736, 1.411, 23.01], [8.02, 6.226, 19.828], [2.726, 6.905, 21.631], [9.876, 2.594, 17.305], [4.455, 0.913, 21.019], [6.2, 1.584, 19.209], [7.908, 8.896, 19.94], [2.741, 2.504, 21.221], [6.248, 4.384, 22.325], [6.534, 3.426, 14.994], [0.976, 0.073, 22.855], [6.228, 6.904, 21.626], [4.487, 6.556, 23.569], [4.497, 6.11, 19.912], [0.983, 8.993, 24.156], [1.055, 3.649, 16.719], [8.061, 0.351, 19.006], [7.976, 8.996, 24.156], [2.265, 1.864, 15.207], [2.746, 4.381, 22.326], [0.988, 6.553, 23.575], [7.995, 3.464, 20.796], [8.002, 5.368, 21.828], [0.937, 6.077, 19.903], [8.043, 0.926, 20.985], [10.019, 6.995, 17.985], [6.236, 9.476, 22.296], [1.068, 2.953, 13.92], [0.949, 0.887, 21.035], [1.056, 5.451, 17.869], [9.682, 7.801, 19.764], [6.243, 2.489, 21.204], [2.733, 7.807, 23.436], [6.387, 9.808, 17.995], [6.057, 6.766, 18.001], [0.98, 3.442, 20.83], [9.74, 6.9, 21.63], [9.731, 9.471, 22.31], [2.77, 7.737, 19.697], [1.417, 7.2, 13.499], [10.716, 6.253, 14.354], [5.713, 10.302, 12.028], [0.762, 6.365, 16.032], [6.871, 9.019, 16.492], [2.427, 8.285, 14.404], [8.999, 0.684, 14.769], [7.909, 5.672, 17.644], [0.838, 9.545, 11.979], [6.456, 4.255, 17.894], [8.154, 5.21, 15.677], [8.04, 1.684, 17.34], [9.955, 8.292, 16.262], [3.924, 7.539, 13.935], [4.359, 6.121, 16.067], [5.202, 2.182, 12.886], [2.729, 9.613, 18.679], [4.644, 8.779, 19.939], [6.037, 0.984, 15.53], [2.706, 6.759, 18.026], [9.446, 7.455, 14.553], [1.614, 0.168, 15.487], [6.373, 1.884, 14.106], [2.725, 4.271, 18.463]]}, "run_times": ["melt and quench of 2 cells with the learned potential PET-MAD, 64 runs (168 atoms): 2,061 to 5,232 s each on 4 vCPUs (AMD EPYC, Intel Xeon).", "r²SCAN relaxation, 128 runs (168 atoms): 105 to 713 s each on 16 vCPUs (AMD EPYC, Intel Xeon).", "HSE06 single point, 3 runs (168 atoms): 410 to 518 s each on 16 vCPUs (AMD EPYC)."]}